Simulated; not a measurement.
{"formula": "Ce5C2Br9", "space_group": "Pnma", "property": "a calculation that gave no result", "of": {"calculation": "relaxation and ground state"}, "method": {"name": "r²SCAN+U (U = 1 eV on Ce)", "program": "dft"}, "structure": {"cell": {"a": 11.215, "b": 9.854, "c": 16.395}, "sites": [["Ce", "4c", 0.0351, 0.25, 0.0657], ["Ce", "4c", 0.07, 0.25, 0.8385], ["Ce", "4c", 0.3642, 0.25, 0.1512], ["Ce", "8d", 0.1896, 0.5464, 0.4501], ["C", "4c", 0.1797, 0.25, 0.9552], ["C", "4c", 0.2561, 0.25, 0.0299], ["Br", "4c", 0.1138, 0.25, 0.4412], ["Br", "4c", 0.1267, 0.25, 0.2311], ["Br", "4c", 0.3406, 0.25, 0.7868], ["Br", "8d", 0.0682, 0.0365, 0.613], ["Br", "8d", 0.1146, 0.5724, 0.0615], ["Br", "8d", 0.1347, 0.5531, 0.8235]], "relaxed_in": null, "starting_structure": "a measured one from the Crystallography Open Database"}, "notes_on_the_results": {"notes": ["It was stopped before it finished."]}, "run_times": {"relaxation_and_ground_state": ["The learned potential PET-MAD, first guess at the structure, which DFT may not use (64 atoms): 12 s on 4 vCPUs (Intel Xeon).", "r²SCAN+U single point, with its SCF unconverged, 9 runs (64 atoms): from 7.6 min (8 k-points, light settings) to 39 min (24 k-points, spin-polarised) on 16 vCPUs, summing to 2.7 h.", "r²SCAN+U single point, 12 runs (spin-polarised): from 15 min (64 atoms, 8 k-points, light settings) to 2.4 h (64 atoms, 24 k-points) on 32 vCPUs, summing to 15 h.", "r²SCAN+U single point, 79 runs (64 atoms, 8 k-points, light settings): from 5.0 min to 79 min (both of those: spin-polarised) on 16 vCPUs, summing to 27 h.", "r²SCAN+U search for the lowest filling of the orbitals, with its SCF unconverged (64 atoms, 2 k-points, spin-polarised, light settings): 15 min on 4 vCPUs (Intel Xeon).", "r²SCAN+U relaxation (64 atoms, 8 k-points, spin-polarised, 7 steps): 44 min on 16 vCPUs (AMD EPYC).", "r²SCAN+U single point, stopped by an error (64 atoms, 8 k-points, spin-polarised, light settings): 49 min on 16 vCPUs (AMD EPYC).", "Together these used 975 vCPU-hours."]}}